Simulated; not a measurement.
{"formula": "SnBi2As3", "space_group": "I4/mmm", "property": "electric field gradients and quadrupole couplings", "method": {"name": "r²SCAN+rVV10", "program": "dft", "known_error": "In our tests on 74 crystals, 83 quadrupole couplings of various elements lay typically 10% from the measured ones, and within 25% four times in five, though small ones can be far off."}, "notes": ["The gradients are for atoms at rest. Vzz is the tensor's principal value of largest size. A coupling is the size of eQVzz/h, for the isotope's tabulated quadrupole moment Q (Stone, IAEA, INDC(NDS)-0833, 2021, and for Bi arXiv:2503.19488). A site's number counts its element's sites in the structure's order. The gradients are calculated with harder PAW data than usual, which can change the gradients at elements other than Bi by about a tenth.", "Spin–orbit coupling is left out, which can move the gradients at and beside Sn and Bi. In our tests it moved some heavy elements' by next to nothing, and Bi's in Bi₂Se₃ by over half."], "caution": "Some of these results are doubtful; see the notes after them.", "structure": {"cell": {"a": 4.166, "c": 17.678}, "sites": [["Sn", "2a", 0, 0, 0], ["Bi", "4e", 0, 0, 0.3338], ["As", "2b", 0, 0, 0.5], ["As", "4e", 0, 0, 0.1629]], "relaxed_in": "r²SCAN+rVV10", "starting_structure": "a calculated one from the Alexandria database"}, "values": {"sites": {"Sn": {"Vzz_1e21_V_per_m2": -1.65, "asymmetry": 0.0}, "Bi": {"Vzz_1e21_V_per_m2": -2.92, "asymmetry": 0.0, "Vzz_axis": "along c (towards a neighbouring As)", "isotope": "209Bi", "quadrupole_coupling_size_MHz": 29.8, "highest_NQR_line_MHz": 4.96}, "As1": {"Vzz_1e21_V_per_m2": null}, "As2": {"Vzz_1e21_V_per_m2": null}}}, "ground_state": {"method": "r²SCAN+rVV10", "program": "dft", "energy_above_hull_meV_per_atom": 52, "magnetic_order": "none"}, "notes_on_the_results": {"notes": ["In 10²¹ V/m², Vzz comes out as +0.18 (asymmetry 0.00) at As1 and −0.16 (asymmetry 0.00) at As2. That isn't given as a value, since it changes much with the k-points.", "At Bi, a coarser mesh of k-points changes the gradient by 14%.", "By Löwdin's projections, Bi's p orbital along the axis of Vzz holds 0.89 electrons, and the two across it 0.87 each on average. These counts move charge from anions to cations, so they compare only between sites with like neighbours, and to about 0.03 electron. In our tests an imbalance of under 0.2 electron followed the gradient poorly.", "At Sn, a coarser mesh of k-points may change the gradient by up to a quarter, or by 0.04 × 10²¹ V/m² where it is small.", "The remaining notes are on the crystal's structure and ground state.", "Spin–orbit coupling takes the ground state's density of states at the Fermi level from 0.39 to 0.52 per eV per atom."]}, "run_times": {"this_property": ["r²SCAN+rVV10 single point with electric field gradients (6 atoms, 2,700 k-points, 800 eV cutoff): 27 s on 16 vCPUs (AMD EPYC).", "r²SCAN+rVV10 single point with electric field gradients (6 atoms, 1,125 k-points, 800 eV cutoff): 42 s on 4 vCPUs (AMD EPYC).", "r²SCAN+rVV10 single point (6 atoms, 576 k-points): 21 s on 4 vCPUs (AMD EPYC).", "Together these used 11 vCPU-minutes."]}}